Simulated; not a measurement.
{"formula": "Ti2Ru3As2", "space_group": "R3m", "property": "self-trapping of a carrier as a small polaron", "of": {"carrier": "hole"}, "method": {"name": "r²SCAN supercell at one k-point, searched from several distortions in PBEsol, with the carrier's self-interaction avoided by taking its energy from an orbital of the distorted, neutral cell and its forces from a run with a twentieth of it", "program": "VASP 6.6.1, with our DFT code for the permittivities", "known_error": "In 34 cases in oxides and halides, of which only three were free holes, it agreed with measurement on whether a carrier traps itself."}, "notes": ["Only a few of the crystal's bonds and sites were distorted, so a trap elsewhere isn't ruled out."], "values": {"trapping_energy_eV": 0.0}, "structure": {"cell": {"a": 4.211, "c": 20.565}, "sites": [["Ti", "3a", 0, 0, 0], ["Ti", "3a", 0, 0, 0.4889], ["Ru", "3a", 0, 0, 0.1227], ["Ru", "3a", 0, 0, 0.6173], ["Ru", "3a", 0, 0, 0.8719], ["As", "3a", 0, 0, 0.2523], ["As", "3a", 0, 0, 0.7403]], "relaxed_in": "r²SCAN", "starting_structure": "a calculated one from the Open Quantum Materials Database"}, "ground_state": {"method": "r²SCAN", "program": "our DFT code", "energy_above_hull_meV_per_atom": 29, "magnetic_order": "none"}, "notes_on_the_results": {"notes": ["The supercell has 77 atoms, and its images lie 11.1 Å apart. In that cell, at one mean-value k-point, away from Γ, VASP relaxed seven starting distortions with PBEsol, in which none bound the hole, and then the likeliest of them with r²SCAN. In r²SCAN, at that k-point, the undistorted cell's highest filled orbital is 49% on Ru, 43% on Ti and 8% on As, counting only what lies within spheres about the atoms.", "No self-trapped hole was found. From the likeliest starting structure it spread too far to count as localised in both functionals, even when the forces that it exerts on the atoms were artificially increased. So the trapping energy is given as 0. A large polaron, wider than the cell, isn't ruled out.", "A starting distortion around a single atom was calculated for Ti and Ru, and for no other element. A lower state may have been missed, since the starting structures covered one of the two sites of Ti, two of the three sites of Ru and none of the two sites of As. Much of the valence-band top lies on Ru.", "The remaining notes are on the crystal's structure and ground state.", "At its size, the gap in r²SCAN is typically 20 to 40% too narrow, by our tests, and can be under half the real one."]}, "run_times": {"this_property": ["Our DFT code, r²SCAN single point (7 atoms, 108 k-points): 7 s on 4 vCPUs (Intel Xeon).", "Our DFT code, r²SCAN DFPT Γ-point phonons, permittivity and Born charges with their ground state (7 atoms, 392 k-points, further k-points of its own for the field's response): 32 s on 16 vCPUs (AMD EPYC)."]}}